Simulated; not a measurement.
{"formula": "LaTi1.5Cr0.5Al20", "space_group": "Fd-3m", "property": "random alloy", "of": {"alloy": "La(Ti1-xCrx)2Al20", "x": 0.25}, "method": {"name": "r²SCAN on a special quasirandom cell of 92 atoms, at 0 K and without the entropy of mixing", "program": "The DFT code, and icet 4.0 for the arrangement", "known_error": "We have no test on such alloys, and in our tests on eight alloys of two metals, the mixing energy missed the measured or fitted one by 17 meV per atom on average, and by 48 in Cu–Au."}, "notes": ["In our tests two codes' mixing energies differed by up to 1.3 meV per atom, which here would be 0.08 eV in the interaction parameter.", "In our tests on metals, r²SCAN made strong magnets' moments 14% too large on average, and gave moments to many that have no magnetic order, which can also shift a mixing energy.", "The cell holds only 2 Cr atoms, so it is a rough stand-in for a random alloy.", "The distances are means over each shared site's 12 nearest atoms.", "r²SCAN puts the magnetic metals Cr, Fe and Co too low in energy beside many of their compounds, so one that has been made can seem unstable, most of all where that element is among its competing phases. In our tests, the formation energies of CoSb, Co₂P, Zr₂Co, HfCo₂, FeGe, FeSi and Cr₃Si lay about 0.1 to 0.2 eV per atom above measured ones, but those of Pt's alloys with Cr or Fe (CrPt₃, FePt, FePt₃ and Fe₃Pt) lay about as far below."], "structure": {"origin_choice": 2, "cell": {"a": 14.598}, "sites": [["La", "8a", 0.125, 0.125, 0.125], [{"Ti": 0.75, "Cr": 0.25}, "16d", 0.5, 0.5, 0.5], ["Al", "16c", 0, 0, 0], ["Al", "48f", 0.4875, 0.125, 0.125], ["Al", "96g", 0.0587, 0.0587, 0.3264]], "relaxed_in": "r²SCAN", "starting_structure": "one between the relaxed LaTi2Al20 and LaCr2Al20, both begun in the structure of LaTi2Al20, which is a measured one from the Crystallography Open Database"}, "values": {"mixing_energy_meV_per_atom": 2.5, "interaction_parameter_eV_per_shared_site": 0.15, "formation_energy_eV_per_atom": -0.22, "net_spin_moment_μB_per_atom": 0.02, "mean_sizes_of_spin_moments_in_atomic_spheres_μB": {"Cr": 1.46}, "density_g_per_cm3": 3.32, "volume_Å3_per_atom": 16.91, "volume_above_vegards_law_percent": 0.0, "mean_nearest_neighbour_distances_Å": {"Ti–Al": 2.71, "Cr–Al": 2.68}}, "ground_state": {"method": "r²SCAN", "program": "dft", "energy_above_hull_meV_per_atom": 4}, "notes_on_the_results": {"notes": ["The mixing energy takes the end members on the cell's own k-points, and would be 2.1 meV per atom with them on their usual meshes. In our tests on small cells of metals, the k-points left errors of up to 4 meV per atom in the mixing energy.", "The cell's spins were started in the ferromagnetic order that was found for LaCr2Al20. No other start was tried, so a lower state may exist, and a real alloy's spins may be disordered. The mixing energy is taken from each end member's own lowest state, which for LaTi2Al20 has no moments.", "The structure is the supercell's average, in LaTi2Al20's symmetry, and the atoms lie up to 0.05 Å from its sites. A learned potential took the relaxation's first steps, and DFT finished it.", "The formation energy is relative to double hcp La, antiferromagnetic bcc Cr, ω-Ti (lower in r²SCAN than its usual form) and fcc Al."]}, "run_times": {"this_property": ["The learned potential PET-MAD, first guess at the structure, which DFT may not use (46 atoms): 7 s on 4 vCPUs (AMD EPYC).", "r²SCAN single point (46 atoms, 16 k-points, spin-polarised): 18 s on 4 vCPUs (AMD EPYC).", "r²SCAN single point, 3 runs (46 atoms): from 5 s (4×4×4 k-mesh, light settings) to 11 s (4×4×4 k-mesh, spin-polarised, light settings) on 16 vCPUs (AMD EPYC), summing to 25 s.", "r²SCAN relaxation (46 atoms, 4×4×4 k-mesh, 4 steps): 13 s on 16 vCPUs (AMD EPYC).", "r²SCAN single point with band energies (46 atoms, 4×4×4 k-mesh, bands at 32 k-points): 21 s on 16 vCPUs (Intel Xeon).", "The learned potential PET-OMat, first guess at the structure, which DFT may not use (46 atoms): 8 s on 4 vCPUs (Intel Xeon).", "r²SCAN single point (46 atoms, 16 k-points, spin-polarised): 36 s on 4 vCPUs (Intel Xeon).", "r²SCAN single point, 14 runs: from 5 s (46 atoms, 4×4×4 k-mesh, light settings) to 16 min (92 atoms, 75 k-points, spin-polarised) on 16 vCPUs, summing to 23 min.", "r²SCAN relaxation, 3 runs (spin-polarised, 4 steps): from 14 s (46 atoms, 4×4×4 k-mesh) to 5.6 min (92 atoms, 32 k-points) on 16 vCPUs, summing to 7.0 min.", "r²SCAN single point with band energies (46 atoms, 5×5×5 k-mesh, bands at 32 k-points, spin-polarised): 24 s on 16 vCPUs (AMD EPYC).", "The learned potential PET-OMat, relaxations of the shaken end members, with the choice of their supercell (92 atoms): 32 s on 4 vCPUs (Intel Xeon).", "icet and the learned potential PET-OMat, search for a special quasirandom structure, and its relaxation to start DFT from (92 atoms): 31 s on 4 vCPUs (Intel Xeon).", "Together these used 8.5 vCPU-hours.", "Its runs, timed or not, include those on its pure end members."]}}